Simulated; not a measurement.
{"formula": "SrRh(BO3)2", "space_group": "R-3", "property": "optical response and colour of a metal", "method": {"name": "r²SCAN", "program": "dft", "known_error": "In our tests on 21 metals, its reflectance near 633 nm missed the measured one by 4 percentage points in the median, but by 19 to 28 in copper, TiN and AuAl₂, and in an earlier test by 38 in VN."}, "notes": ["The spectrum is that of independent particles, without local fields or spin–orbit coupling. The free electrons' damping isn't calculated, but taken as 0.1 eV. The transitions between bands are smeared by 0.1 eV, and their lifetimes, which would smooth peaks and dips, are left out.", "A reflectance is a flat surface's at normal incidence, and the colour is that of its mirror reflection in daylight. They and ε are means over polarisations. The film is free-standing and has that mean ε, and the sunlight is AM1.5G. The sphere is far smaller than the wavelength, and a value for a range is a mean over photon energy.", "These are the figures of the magnetic order that is given, and can change much with that order. The plasma energy and colour can be far off if the moments are false.", "The lowest plasmon is taken as the first energy at which ε₁ rises through zero with an ε₂ under 2, or under 5 if that zero is sharp. The strongest peak of energy loss can lie far higher.", "The remaining notes are on the crystal's structure and ground state.", "Without a U, r²SCAN can turn an insulating oxide or halide with moments into a metal.", "r²SCAN can give a metal moments that are too large, or that the real one lacks, and can choose the wrong order."], "caution": "The crystal's structure or ground state is in some doubt; see the notes after the results.", "structure": {"cell": {"a": 4.868, "c": 16.628}, "sites": [["Sr", "3a", 0, 0, 0], ["Rh", "3b", 0, 0, 0.5], ["B", "6c", 0, 0, 0.2306], ["O", "18f", 0.0326, 0.4074, 0.902]], "relaxed_in": "r²SCAN", "starting_structure": "a calculated one from the Alexandria database"}, "values": {"unscreened_plasma_energy_of_free_electrons_eV": 1.0, "least_unscreened_plasma_energy_over_polarisations_eV": 0.43, "polarisation_of_plasmon_and_onset": "across c", "lowest_plasmon_eV": 0.82, "interband_onset_eV": null, "width_of_clear_window_above_plasmon_eV": 0.72, "reflectance_percent": {"450 nm": 18, "550 nm": 16, "633 nm": 14, "650 nm": 14}, "permittivity_at_633_nm": {"ε1": 4.7, "ε2": 0.97}, "interband_ε2": {"0.5 eV": 7.2, "0.75 eV": 0.19, "1 eV": 0.0, "1.25 eV": 0.03, "1.5 eV": 0.62, "2 eV": 0.9, "3 eV": 4.0, "5 eV": 4.2}, "colour_CIELAB": {"L*": 47, "a*": 1, "b*": -4, "C*": 4}, "sunlight_absorbed_by_an_opaque_piece_percent": 83, "daylight_through_a_10_nm_film_percent": 82, "width_of_hyperbolic_range_eV": 0.13, "absorption_of_a_small_sphere_in_water_um2_per_um3": {"400 to 700 nm": 5.9, "700 to 1350 nm": 1.1}, "mean_interband_ε2_from_800_to_2500_nm": 0.61}, "ground_state": {"method": "r²SCAN", "program": "dft", "energy_above_hull_meV_per_atom": 88, "magnetic_order": "ferromagnetic", "kind_of_order_is_decided_in_this_method": false}, "notes_on_the_results": {"notes": ["The free electrons' plasma energy is 1.00 eV (1.2 across c and 0.4 along c). The plasmon is given for light polarised across c, where the crystal conducts best. With the transitions between bands, the lowest plasmon lies at 0.82 eV, where that polarisation's ε₁ rises through zero and ε₂, with the free electrons' part, is 0.30. By axis, the lowest plasmons are: 0.82 eV across c and 0.62 eV along c.", "Up to 8 eV, the mean ε₂ of the transitions between bands has local peaks of 1.7 at 2.3 eV, 3.9 at 3.1 eV, 5.9 at 4.7 eV and 4.1 at 5.7 eV. For light polarised across c, the ε₂ of the transitions between bands is already over 1 at 0.3 eV, the lowest energy that is looked at, so no onset is given. But it falls under 1 higher up. Counting only energies below 5 eV, it stays there longest from 0.64 eV, and that stretch ends at 1.53 eV. It stays under 1 from the plasmon up to 1.53 eV, which is a clear window of 0.72 eV.", "Between 0.5 and 5 eV, a small sphere of it in water absorbs with its most prominent peak at 0.68 eV, where its cross-section for each volume is 48 μm² per μm³ and ε is −3.2 + 0.94i for the polarisation that absorbs most. The sphere's plasmon needs ε₁ near −3.5 and a small ε₂.", "From 0.66 eV to 0.79 eV the crystal is hyperbolic: ε₁ is negative for one polarisation and positive for another, and in both larger in size than ε₂. The loss matters least at 0.71 eV, where ε is −2.3 + 0.71i across c and 1.4 + 0.40i along c. Its lower end is set by the positive ε₁, and just beyond it ε is 0.56 + 0.65i along c. Its upper end is set by the negative ε₁, and just beyond it ε is −0.27 + 0.33i across c.", "The remaining notes are on the crystal's structure and ground state.", "The magnetic order is undecided, since the lowest states are too close to rank with confidence.", "The Rh ions lie on a symmetry axis and, by a rough count from the net moment, may have their d level partly filled. Uniform strains that split it led to no clearly lower state, but no run started from a Jahn–Teller distortion that alternates from ion to ion. So r²SCAN could have missed a gap that needs such a distortion, or an order of the orbitals or charges.", "The ground state leaves out spin–orbit coupling, which is strong on Rh, and can change or remove the moments, and with them the order and any gap."]}, "run_times": {"this_property": ["r²SCAN single point with independent-particle optics (10 atoms, 800 k-points, 83 bands, k·p interpolation between the k-points, spin-polarised): 32 s on 16 vCPUs (AMD EPYC)."]}}